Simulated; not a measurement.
{"formula": "MoMnAl2", "space_group": "P4mm", "property": "magnetic ground state among collinear orders", "method": {"name": "r²SCAN", "program": "dft", "known_error": "On metals of V to Ni other than oxides and halides in our tests, it told rightly whether a magnet has a net moment or is an antiferromagnet in 82 of 96, made strong magnets' net moments 14% too large on average, and gave moments to 13 of 22 that have no magnetic order. Its competing phases and elements may have used any of our builds. Put on one zero, their energies agreed within 0.13 meV per atom in nine of ten, but about one magnetic run in fifty ended in another state."}, "notes": ["The moments are spins alone, and a site's is that within a sphere whose radius is about 0.4 of its atom's shortest bond.", "Plain r²SCAN's moments in the antiferromagnetic metals that we tested were about right where the measured ones are large, but 1 to 2 μB too high where those are about 2 μB or less. Plain r²SCAN also gives moments, small or large, to many metals that have no magnetic order."], "caution": "Some of these results are doubtful; see the notes after them.", "values": {"magnetic_order": "antiferromagnetic", "kind_of_order_is_decided_in_this_method": false, "net_moment_μB_per_formula_unit": 0.0, "site_moments_μB": {"Mn": [0.42, -0.42]}, "list_of_orders": [{"order": "the ground state's order (spins opposed in all of the Mn–Mn pairs at 3.02 Å and none at 5.97 Å)", "energy_meV_per_magnetic_atom": -1.9}, {"order": "no moments", "energy_meV_per_magnetic_atom": 0}]}, "structure": {"cell": {"a": 3.017, "c": 5.973}, "sites": [["Mo", "1a", 0, 0, 0], ["Mn", "1b", 0.5, 0.5, 0.2371], ["Al", "1a", 0, 0, 0.4595], ["Al", "1b", 0.5, 0.5, 0.7349]], "relaxed_in": "r²SCAN", "starting_structure": "a calculated one from the Alexandria database"}, "ground_state": {"method": "r²SCAN", "program": "dft", "energy_above_hull_meV_per_atom": 182}, "notes_on_the_results": {"notes": ["By their coarse meshes of k-points, the list's energies can be several meV off.", "The magnetic order is undecided, since the lowest states are too close to rank with confidence. One of them has a net moment of 1.7 μB per formula unit, and the values are for another. Spins are opposed in all of the Mn–Mn pairs at 3.02 Å and in none at 4.27 Å. The spins form alternating (110) layers, 2.1 Å apart. DFT often gives a metal weak moments that the real one lacks, so this one's may not be real.", "This is the lowest state found from 12 collinear starts. The list's distances and energies, per Mn, are from rougher runs with fewer k-points, on the structure relaxed from parallel spins. With the full k-points, and relaxed only where that promised a gain, this state lies 2.3 meV per Mn below the state whose large Mn spins are parallel. Relaxing this order promised next to no gain, so its structure is the one to which the parallel start relaxed."]}}